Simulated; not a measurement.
{"formula": "BaInAsO", "space_group": "Pmc2_1", "property": "dielectric response", "method": {"name": "r²SCAN perturbation theory for the field, and r²SCAN+rVV10 finite displacements for the vibrations, at 0 K", "program": "dft", "known_error": "In our tests against measurements, in r²SCAN, electronic permittivities of main-group and closed-shell compounds were typically 4% too high (65 crystals), and static ones under 20 were 4% off (85, mostly measured at room temperature)."}, "notes": ["In our tests on crystals that have gaps under 1.5 eV and no Pb or Bi, the electronic permittivity was up to 40% off.", "The indices and the reflectance, at normal incidence, hold well below the gap and above the vibrations, and the polarisability is by Clausius and Mossotti's relation. A single permittivity is a mean over directions, and the single index and the reflectance follow from the mean electronic permittivity. The principal indices are listed lowest first, and the birefringence is their spread.", "Tensors have x along a and y in the plane of a and b, and a Born tensor is that of the atom at its site's listed position, with a row for each direction of the field.", "The listed frequencies are harmonic, at Γ and transverse, with each degenerate set given once. Stability away from Γ wasn't calculated.", "The remaining notes are on the crystal's structure and ground state.", "The gap of an oxide of Zn, Cd, In or tetravalent Sn in r²SCAN+rVV10 is often half the real one."], "caution": "Some of these results are doubtful; see the notes after them.", "structure": {"cell": {"a": 4.425, "b": 7.638, "c": 6.574}, "sites": [["Ba", "2a", 0, 0.237, 0], ["In", "2b", 0.5, 0.3653, 0.4239], ["As", "2a", 0, 0.1992, 0.5032], ["O", "2b", 0.5, 0.3933, 0.0884]], "relaxed_in": "r²SCAN+rVV10", "starting_structure": "a calculated one from the Open Quantum Materials Database"}, "values": {"static_permittivity": 11.1, "electronic_permittivity": 6.28, "ionic_permittivity": 4.81, "refractive_index": 2.51, "principal_refractive_indices": [2.322, 2.342, 2.82], "birefringence": 0.498, "reflectance_below_the_gap": 0.184, "electronic_polarisability_Å3_per_formula_unit": 16.9, "static_permittivity_tensor": [[13.1, 0, 0], [0, 10.3, 0], [0, 0, 9.84]], "electronic_permittivity_tensor": [[7.95, 0, 0], [0, 5.39, 0], [0, 0, 5.48]], "born_charges_e": [{"site": "Ba", "mean": 2.49, "tensor": [[2.32, 0, 0], [0, 2.62, 0.18], [0, 0.41, 2.53]]}, {"site": "In", "mean": 2.59, "tensor": [[3.5, 0, 0], [0, 2.03, -0.11], [0, 0.41, 2.25]]}, {"site": "As", "mean": -2.34, "tensor": [[-3.01, 0, 0], [0, -2.03, -0.01], [0, -0.12, -2.0]]}, {"site": "O", "mean": -2.74, "tensor": [[-2.81, 0, 0], [0, -2.62, 0.96], [0, 0.61, -2.78]]}], "infrared_active_frequencies_cm-1": [41, 53, 86, 98, 98, 120, 140, 146, 159, 185, 198, 217, 292, 300, 333, 427, 476], "permittivity_that_each_adds": [0.01, 0.1, 0.09, 0.02, 0.91, 0.02, 0.04, 0.68, 0.09, 0.14, 0.03, 0.79, 0.48, 0.83, 0.07, 0.22, 0.3], "other_optical_frequencies_cm-1": [60, 64, 215, 299], "highest_polar_longitudinal_frequency_cm-1": 517}, "ground_state": {"method": "r²SCAN+rVV10", "program": "dft", "energy_above_hull_meV_per_atom": 83, "magnetic_order": "none"}, "notes_on_the_results": {"notes": ["The least direct gap is only 1.00 eV in r²SCAN+rVV10, whose gaps are usually too narrow, so the electronic permittivity and the figures that grow with it may be too large. In our tests r²SCAN's ε∞ was 7% above measurement in GaAs, but 29% in Cu₂O, whose band edge has d states.", "Of the 4.81 that the ions add to the mean permittivity, 0.91 comes from the vibration at 98 cm⁻¹ (kinetic energy 51% Ba, 27% In and 21% As), 0.83 from that at 300 cm⁻¹ (94% O) and 0.79 from that at 217 cm⁻¹ (58% As and 42% In). The polar vibrations' mean frequency, weighted by what each adds and taken over inverse squares, is 147 cm⁻¹.", "The lowest optical vibration's kinetic energy is 46% Ba, 26% In and 24% As, and the highest one's 94% O.", "In this method a strain lowers the structure's energy, so it is mechanically unstable, and these values are for it undistorted."]}, "run_times": {"this_property": ["r²SCAN+rVV10 finite-difference Γ-point phonons with their ground state (8 atoms, 108 k-points): 1.7 min on 16 vCPUs (Intel Xeon).", "r²SCAN DFPT permittivity and Born charges with their ground state (8 atoms, 108 k-points, 500-point k-mesh for the density and further k-points of its own for the field's response): 63 s on 16 vCPUs (Intel Xeon).", "Together these used 44 vCPU-minutes."]}}